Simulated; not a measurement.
{"formula": "BiFeO3", "space_group": "R-3", "property": "refractive index and optical absorption", "method": {"name": "r²SCAN+U by independent particles, moved to HSE06's gap, without excitons, local fields, phonons or spin–orbit coupling", "program": "dft", "known_error": "We have no test on magnets, and in our tests on 54 other crystals with direct gaps over 1.2 eV, it missed the refractive index measured below the gap by 3% on average."}, "notes": ["Spin–orbit coupling, which is left out, narrows the band gap by an estimated 0.09 eV, and may move the onsets by as much.", "The onsets share the error of HSE06's gap. In our tests on 44 magnetic insulators of 3d metals, HSE06 missed the measured gap, mostly an edge of absorption, by 0.7 eV on average, and was usually too wide.", "The remaining notes are on the crystal's structure and ground state.", "In our tests on oxides, the gap in r²SCAN with a U missed measured ones by 0.5 eV on average, and was about as often too wide as too narrow.", "r²SCAN+U can choose the wrong magnetic order, or give one to a crystal that really has none."], "caution": "Some of these results are doubtful; see the notes after them.", "structure": {"cell": {"a": 5.206, "c": 19.946}, "sites": [["Bi", "6c", 0, 0, 0.1047], ["Fe", "6c", 0, 0, 0.3337], ["O", "18f", 0.0007, 0.3541, 0.9444]], "relaxed_in": "r²SCAN+U (U = 2.5 eV on Fe)", "starting_structure": "a calculated one from the Open Quantum Materials Database"}, "values": {"refractive_index_at_long_wavelengths": 2.18, "electronic_permittivity": 4.77, "refractive_index_at_589_nm": 2.29, "refractive_index_at_589_nm_by_polarisation": {"across c": 2.34, "along c": 2.19}, "birefringence_at_long_wavelengths": 0.132, "birefringence_at_589_nm": 0.153, "abbe_number": 14, "onset_of_direct_absorption_at_1_per_μm_eV": 3.35, "onset_above_band_gap_eV": 0.16, "onset_of_direct_absorption_at_10_per_μm_eV": 3.98, "direct_absorption_at_589_nm_per_μm": 0, "efficiency_of_an_ideal_solar_cell_0.5_μm_thick_by_direct_absorption_percent": 1.9}, "measured": ["Measured on BiFeO3 (R3c): refractive index 2.6 (film, at 635 nm, approximate, on quartz, grown at 700 °C, transmission).", "Measured on BiFeO3 (rhombohedral 3m perovskite, R3c): refractive index 2.836 (film, 47 nm, at 800 nm, in the basal plane, spectroscopic ellipsometry).", "Measured on BiFeO3 (R3c): refractive index 2.91 (at 1550 nm, 298 K, polycrystalline film, spectroscopic ellipsometry).", "Measured on BiFeO3 (rhombohedral perovskite, R3c): refractive index 2.6 (at 445 nm, 298 K, approximate peak value, sol-gel film on Si, trace Bi2Fe4O9, spectroscopic ellipsometry).", "Measured on BiFeO3 (perovskite, R3c): refractive index 3.22 (at 600 nm, polycrystalline film with some voids, graded-index fit, spectroscopic ellipsometry).", "Measured on FeBiO3 (R3c): size of the birefringence 0.34 (at 550 nm, optically negative, 297 K, retardation measured on an oblique cut)."], "ground_state": {"method": "r²SCAN+U", "program": "dft", "energy_above_hull_meV_per_atom": 72, "magnetic_order": "antiferromagnetic"}, "notes_on_the_results": {"notes": ["Every transition is moved up by 0.87 eV, which makes the least direct gap 3.29 eV, as in HSE06. The band gap in HSE06 is 3.19 eV, and without phonons nothing is absorbed between the two.", "The transition across r²SCAN+U's least direct gap is weak: its Kane energy 2|p|²/m is 0.01 eV, as a mean over polarisations (0.01 across c and 0.02 along c). The first transition at that point whose mean Kane energy is 1 eV or more lies 1.85 eV higher.", "The polarisations' onsets lie close together: their spread, from where one reaches 1 per μm to where all do, is 0.05 eV.", "Up to 10 eV, the mean ε₂, smoothed by 0.1 eV, has a peak of 6.4 at 5.3 eV.", "Sunlight (AM1.5G) offers 1.1 mA/cm² above the band gap of 3.19 eV, of which a film 500 nm thick on a mirror, with no reflection at its front, absorbs 0.7 by direct transitions. With only the radiative loss of a perfect absorber with that gap, a film's efficiency would be 1.9%.", "In a magnet one shift for all transitions is crude, and those within an ion's own shell, which colour many such crystals, are missing. Its magnetic order, with its orbitals, has less symmetry than the given structure, and so adds to any difference between polarisations. Domains, or warmth, would average that part out. Local fields would lower the index and the absorption most for light polarised perpendicular to its layers. In our tests on four layered semiconductors, that index less the one within the layers was 0.2 to 0.6 too high, so a large birefringence may be half the real one, and a small one many times too small or of the wrong sign. If p, d or f levels of Bi form a band edge, spin–orbit coupling mixes them, which can brighten a weak or forbidden transition, though not one that parity forbids.", "The order of its spins splits polarisations that the given structure makes alike, so the spread of the onsets is unsure, and the birefringence may owe something to that order.", "The remaining notes are on the crystal's structure and ground state.", "The crystal's relaxation moved far from the starting structure.", "Another structure of this formula, a measured one (COD 2102909) in space group R3c, lies 69 meV per atom below the crystal."]}, "run_times": {"this_property": ["HSE06 single point with band energies (20 atoms, 24 k-points, bands at 6 k-points, spin-polarised): 58 s on 16 vCPUs (AMD EPYC).", "r²SCAN+U single point with independent-particle optics (20 atoms, 144 k-points, 72-point k-mesh for the optics, 183 bands, k·p interpolation between the k-points, spin-polarised): 1.8 min on 16 vCPUs (AMD EPYC).", "r²SCAN+U single point with independent-particle optics (20 atoms, 144 k-points, 1 k-point for the optics, 50 empty bands, spin-polarised): 48 s on 16 vCPUs (AMD EPYC).", "Together these used 57 vCPU-minutes."]}}